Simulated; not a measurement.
{"formula": "SrLaAl", "space_group": "Cmcm", "property": "relaxed structure and formation energy", "method": {"name": "r²SCAN", "program": "dft", "known_error": "On alloys and other crystals with few anions or none in our tests, it missed measured formation enthalpies by 0.05 eV per atom and volumes by 1.5% on average. Its competing phases and elements may have used any of our builds. Put on one zero, their energies agreed within 0.13 meV per atom in nine of ten, but about one magnetic run in fifty ended in another state."}, "notes": ["A learned potential took the relaxation's first steps, and DFT finished it. No distortion of lower symmetry was looked for, except any that an order of spins or orbitals brings, so the crystal may be unstable against one.", "The states at the Fermi level are averaged over about 0.1 eV.", "Our list of phases has no other structure of this formula, so none was compared."], "values": {"formation_energy_eV_per_atom": null, "energy_above_hull_meV_per_atom": null, "cohesive_energy_eV_per_atom": 3.36, "band_gap_eV": 0.0, "states_at_fermi_level_per_eV_per_atom": 0.81, "unenhanced_sommerfeld_coefficient_mJ_per_K2_per_mol_of_atoms": 1.91, "density_g_per_cm3": 3.64, "volume_Å3_per_atom": 38.54, "magnetic_order": "antiferromagnetic", "kind_of_order_is_decided_in_this_method": true, "net_moment_μB_per_formula_unit": 0.0, "dimensions_of_bonding": 3, "is_polar": false, "nearest_neighbours_Å": {"Al–Al": 2.66, "La–Al": 3.3, "Sr–Al": 3.51}, "neighbours": {"Sr": "1 Al at 3.51 Å, 4 La at 4.14 Å and 6 Sr (4 at 4.29 and 2 at 4.37 Å)", "La": "6 Al (4 at 3.30 and 2 at 3.33 Å), 2 La at 3.93 Å and 4 Sr at 4.14 Å", "Al": "2 Al at 2.66 Å (111° apart), 6 La (4 at 3.30 and 2 at 3.33 Å) and 1 Sr at 3.51 Å"}, "lowest_mixture_of_other_formulas": [{"formula": "LaAl", "space_group": "Cmcm", "share_of_atoms": 0.667, "formation_energy_eV_per_atom": -0.466, "structure_is_from": "the Materials Project"}, {"formula": "Sr", "share_of_atoms": 0.333}], "energy_above_that_mixture_meV_per_atom": null}, "structure": {"cell": {"a": 4.637, "b": 22.817, "c": 4.371}, "sites": [["Sr", "4c", 0, 0.1871, 0.25], ["La", "4c", 0, 0.4284, 0.25], ["Al", "4c", 0, 0.0332, 0.25]], "relaxed_in": "r²SCAN", "before_relaxation": {"source": "a calculated one from the Alexandria database", "space_group": "Cmcm", "cell": {"a": 4.594, "b": 22.726, "c": 4.33}, "sites": [["Sr", "4c", 0, 0.1874, 0.25], ["La", "4c", 0, 0.4283, 0.25], ["Al", "4c", 0, 0.034, 0.25]]}}, "notes_on_the_results": {"notes": ["The hull is built from a list of measured and predicted phases of these elements, in the same method. Most of those were relaxed by a learned potential and then loosely by DFT, which in a few left the potential's cell as it was. Unlike the crystal, the competing phases and elements weren't searched for opposed orders of spins that no one atom holds, which could lower some of them.", "The formation energy is relative to fcc Sr (ferromagnetic in r²SCAN, unlike the real metal; the moments lower that metal by about 8 meV per Sr atom), double hcp La and fcc Al. The magnetic state that is counted for Sr and La may not be the lowest in this method, and a lower one would raise the formation energy.", "Each spin is spread over several atoms or lies between them. The spin density's absolute value adds up to 0.87 μB per formula unit, and the moments within atomic spheres, without their signs, to 0.05. The state that counts as parallel spins has a net moment of 0.95 μB per formula unit. DFT often gives a metal weak moments that the real one lacks, so this one's may not be real."]}, "run_times": {"relaxation_and_ground_state": ["The learned potential PET-MAD, first guess at the structure, which DFT may not use (6 atoms): 13 s on 4 vCPUs (AMD EPYC).", "r²SCAN single point, 8 runs: from 9 s (6 atoms, 128 k-points, light settings) to 44 s (12 atoms, 64 k-points, spin-polarised, light settings) on 4 vCPUs (AMD EPYC), summing to 3.6 min.", "r²SCAN single point, 4 runs (12 atoms, spin-polarised, light settings): from 13 s (80 k-points) to 26 s (98 k-points) on 16 vCPUs (AMD EPYC), summing to 75 s.", "r²SCAN relaxation, 4 runs (spin-polarised): from 17 s (6 atoms, 160 k-points, 6 steps) to 89 s (12 atoms, 216 k-points, 3 steps) on 16 vCPUs (AMD EPYC), summing to 2.6 min.", "r²SCAN single point, 26 runs (spin-polarised): from 16 s (6 atoms, 60 k-points, light settings) to 7.6 min (12 atoms, 440 k-points) on 4 vCPUs (Intel Xeon), summing to 42 min.", "r²SCAN relaxation (12 atoms, 96 k-points, spin-polarised, 6 steps): 2.3 min on 4 vCPUs (Intel Xeon).", "r²SCAN relaxation (12 atoms, 216 k-points, spin-polarised, 3 steps): 3.2 min on 16 vCPUs (Intel Xeon).", "r²SCAN single point with band energies (12 atoms, 216 k-points, bands at 154 k-points, spin-polarised): 1.8 min on 16 vCPUs (Intel Xeon).", "Together these used 5.6 vCPU-hours."]}}